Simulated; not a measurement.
{"formula": "YSi2", "space_group": "P6/mmm", "property": "dilute substitutional solute", "of": {"solute": "As"}, "method": {"name": "r²SCAN supercell, relaxed in a fixed cell and corrected for its strain", "program": "dft", "known_error": "In pure non-magnetic metals, plain r²SCAN missed 22 measured heats of solution by 0.13 eV on average and up to 0.5, 32 changes of volume by 0.6 Å³ and up to 3.8, with transition metals' the worst, and 18 bindings with a vacancy by 0.07 eV and up to 0.2, and all three heats at saturation were 0.3 to 0.7 eV too high; no compound was checked."}, "notes": ["One atom of As took the place of one of Si or Y in a supercell of 48 atoms that repeats every 10.7 Å, and the atoms were relaxed in the fixed cell. Each of two unlike sites was calculated.", "No site between the atoms was calculated. Each relaxation kept its starting symmetry, so a lower form with less would have been missed. Zero-point motion and the entropy of vibrations are left out.", "Only the kinds of vacancy beside the solute were calculated, and the host's commonest may be another.", "The remaining notes are on the crystal's structure and ground state.", "A real form can lie above another if it is made at high pressure or temperature. DFT can also misrank two forms, as r²SCAN puts rutile above anatase, and hcp Co above bcc."], "structure": {"cell": {"a": 4.066, "c": 4.002}, "sites": [["Y", "1a", 0, 0, 0], ["Si", "2d", "1/3", "2/3", 0.5]], "relaxed_in": "r²SCAN", "starting_structure": "a calculated one from the Materials Project"}, "values": {"replaces": "Si", "heat_of_solution_from_its_element_eV": 0.01, "chemical_potential_of_the_replaced_atom_for_that_heat_from_its_element_eV": 0.0, "heat_of_solution_at_saturation_eV": 1.71, "change_of_volume_Å3_per_solute_atom": 9.5, "strongest_binding_with_a_neighbouring_vacancy_eV": 0.46, "that_vacancy_is_of": "Si"}, "ground_state": {"method": "r²SCAN", "program": "dft", "energy_above_hull_meV_per_atom": 96, "magnetic_order": "none"}, "notes_on_the_results": {"notes": ["Its heat of solution on Si is 0.01 eV, counted from black As (space group Cmce, not its usual form). That is for the growth of the host that favours the solute most, with a chemical potential, counted from the element at 0 K, of 0.00 eV for Si, in equilibrium with solid Y₃Si₅ from our own calculations. It would be 2.79 eV on Y, in the growth that favours each. At saturation the heat on Si is 1.71 eV, with chemical potentials, counted from the elements at 0 K, of −1.70 eV for As and 0.00 eV for Si, in equilibrium with elemental Si and solid YAs from the Materials Project. The higher that is, the less dissolves. The host lies 96 meV per atom above its competing phases, which set the chemical potentials. Its own atoms' are on average that much higher, and one element's may be several times that, which would shift the heats.", "Relaxing moves the nearest atoms: 3 Si by 0.07 to 0.29 Å outwards. By the cell's stress and the host's bulk modulus, each atom of As would swell the crystal by 9.5 Å³, or 50% of a mean atom's volume. For the fixed cell's strain, 0.02 eV has been taken off its energy there. No moment was put on the solute.", "Its binding energy with a vacancy of Si at 2.35 Å is 0.46 eV, so they attract. There the As, which is on Si, moves 0.20 Å towards the empty site. That is counted from the solute and the vacancy in cells of their own, with every cell corrected for its strain.", "The remaining notes are on the crystal's structure and ground state.", "Another structure of this formula, one from the Materials Project in space group I4_1/amd, lies 17 meV per atom below the crystal."]}, "run_times": {"this_property": ["Choice of a supercell: 3 s on 16 vCPUs (AMD EPYC).", "r²SCAN single point, 5 runs: from 8 s (3 atoms, 3,072 k-points) to 4.7 min (48 atoms, 192 k-points) on 4 vCPUs, summing to 8.6 min.", "r²SCAN single point (48 atoms, 192 k-points): 5 s on one H100 GPU.", "r²SCAN single point, 3 runs (192 k-points): from 95 s (47 atoms) to 2.3 min (48 atoms) on 16 vCPUs (AMD EPYC), summing to 6.0 min.", "r²SCAN relaxation in a fixed cell (48 atoms, 16 k-points, 7 steps): 4 s on one H100 GPU.", "r²SCAN relaxation in a fixed cell, 2 runs (48 atoms, 16 k-points, 5 steps): 47 s to 2.0 min each on 4 vCPUs (Intel Xeon).", "r²SCAN relaxation in a fixed cell, 5 runs (16 k-points): from 20 s (48 atoms, 4 steps) to 38 s (48 atoms, 7 steps) on 16 vCPUs (AMD EPYC), summing to 2.2 min.", "Together these used 3.0 vCPU-hours and 9 s of an H100.", "Its runs, timed or not, include those on the perfect crystal, but not any shared ones behind its elements' energies and its competing phases."]}}